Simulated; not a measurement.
{"what": "The passage of one Sn atom through monolayer 1H-WS₂ with a vacancy of one W and all its six S neighbours.", "series": ["Metals through monolayer 1H-WS₂ with a vacancy of one W and all its six S neighbours (the metal changes)", "Sn through openings in monolayer 1H-WS₂ (the opening changes)"], "method": "Plane-wave PAW DFT in our DFT code, with a smooth cutoff about 330 eV, Gaussian smearing of 0.01 eV, a dipole correction and a search for lower electronic states at each minimum and top. Structures, and every value that names no other method, are from r²SCAN+rVV10 on Γ alone, at its own lattice constant. The values of HSE06+rVV10, rev-vdW-DF2, RPBE are single points at those structures, and not their own minima or saddles. HSE06's rVV10 has our DFT code's own fitted damping. RPBE has no dispersion. Each value under energies includes the change that r²SCAN+rVV10 gave on a Γ-centred 3×3 k-mesh. The periodic cell is neutral, with one guest, and the sheet free-standing, with no substrate, metal film or field. Energies are static, with no zero-point or thermal terms, and with collinear spin and no spin–orbit coupling.", "search": "The learned potential PET-MAD-S 1.6 proposed the structures: it dropped the atom on up to ten spots of each face (or of one, where they're alike) and put it at 16 random places in the sheet, all within 3.8 Å of the defect's middle. The minima and tops given here were then relaxed in r²SCAN+rVV10, with every atom free and the cell fixed, the tops by a climbing elastic band. The atom was also dropped into the widest channel in r²SCAN+rVV10 itself. The path is the lowest over all those hops, which may be joined through copies by symmetry. Hops that looked far lower than the highest weren't climbed. No path was tried on which the atom stays behind in place of one of the sheet's, so a lower route may exist.", "lab_check": "The barriers are unchecked, as we found no measured one for a metal's passage through a known opening. Against related measurements, mostly on supported sheets or bulk crystals, r²SCAN+rVV10 missed two of our marks. Taking a top under the free atom's energy plus 0.3 eV as passable, it gave 4 of 5 reported outcomes (3 of them inferred with DFT's help), but not the only one that was blocked, Au at bilayer silica. For K on graphene it gave a binding 46% (0.46 eV) stronger, and a height just over 7% lower, than those on graphite, against marks of 25% and 7%. It met our marks on 6 bond lengths in graphene's holes (1.2% off on average; 4 are EXAFS fits of N-doped carbon powders) and on adatoms' sites and magnetism (5 of 6 right, but not Co's site).", "known_errors": "The search can miss a lower path or minimum. A second one, with other random starts and twice the effort, moved 5 of 58 random cases' barriers by over 0.1 eV: one down by 0.4 eV (53%), and four up by 8 to 14%. Another learned potential led DFT to a barrier over 0.1 eV lower in 2 of 27 (by 4 to 5%), and to such a deeper minimum in 1 of 28 (by 7% of its binding). Cells about twice as large moved 10 barriers by 0.05 eV on average (1.5% of their mean, but 45% of the smallest), and their binding energies by up to 7%, though the cases that depend most on the k-mesh weren't among them. In 4 cases VASP, on the same structures, differed by up to 0.02 eV in the barrier (at most 8%) and up to 0.13 eV in the binding energy (29% of that one).", "definitions": "A minimum counts if the guest has pulled none of the sheet's atoms from its place and lies within 4.6 Å of the defect's axis, or else only where no other was found. A landing is the lowest such one that an atom dropped from that side relaxed into, which can lie within the sheet, or at which the proposed paths stopped at over 2.1 Å from the middle on that side, if the way from there has the same top. A barrier is the path's top over that landing, so it leaves out the energy to get away again afterwards. The binding energy is the free atom's and the empty sheet's, less that of the deepest minimum that counts, which needn't lie on the path. A height is over the sheet's middle plane, as that lies about the atom. The solid metal is β-Sn.", "empty_sheet": {"cell": "W26S48", "unstrained_lattice_constant_A": 3.17, "faces_are_alike": true, "widest_straight_channel_radius_to_the_nuclei_A": 3.11, "cell_moment_muB": {"r²SCAN+rVV10": 4.0, "HSE06+rVV10": 4.0, "rev-vdW-DF2": 2.0, "RPBE": 4.0}, "highest_filled_and_lowest_empty_level_from_the_upper_vacuum_eV": {"r²SCAN+rVV10": [-5.6, -5.21], "HSE06+rVV10": [-5.9, -5.0]}, "about": "This is the lowest form that was found from starts near the plain cut. One whose atoms have hopped to other sites could be lower.", "largest_move_as_the_opening_relaxed_A": 0.34}, "free_atom_moment_muB": {"r²SCAN+rVV10": 2.0, "HSE06+rVV10": 2.0, "rev-vdW-DF2": 2.0, "RPBE": 2.0, "r²SCAN+rVV10 in VASP": 2.0}, "outcome": "From above the atom relaxes as far as it does from below, so no barrier was found on the way in. What holds it back is the depth of its minimum. In r²SCAN+rVV10 the opening holds the atom 6.8 eV more tightly than the perfect sheet does, so getting away costs more than passing.", "energies": {"barrier_from_above_eV": {"r²SCAN+rVV10": 0.0}, "binding_energy_eV": {"r²SCAN+rVV10": 7.82, "HSE06+rVV10": 8.09, "rev-vdW-DF2": 7.63, "RPBE": 6.88}, "deepest_minimum_over_the_solid_metal_eV": {"r²SCAN+rVV10": -4.43}, "deepest_minimum_over_an_adatom_on_the_perfect_sheet_eV": {"r²SCAN+rVV10": -6.81, "HSE06+rVV10": -7.1, "rev-vdW-DF2": -6.59, "RPBE": -6.41}}, "agreement": {"binding_energy": "The 4 functionals span 1.21 eV (15% of r²SCAN+rVV10's value), and agree on the sign."}, "landing_from_above": {"height_A": 0.0, "nearest_neighbours_A": {"W": [3.0, 3.0, 3.0, 3.0, 3.0, 3.0]}, "guest_hirshfeld_moment_muB": 0.02, "guest_bader_charge_e": -0.16, "largest_move_of_a_sheet_atom_A": 0.18, "cell_moment_muB": {"r²SCAN+rVV10": 2.0, "HSE06+rVV10": 2.0, "rev-vdW-DF2": 2.0, "RPBE": 2.0, "r²SCAN+rVV10 in VASP": 2.0}, "highest_filled_and_lowest_empty_level_from_the_upper_vacuum_eV": {"r²SCAN+rVV10": [-5.78, -5.26], "HSE06+rVV10": [-6.06, -5.16]}}, "structures": {"about": "Cartesian positions in Å, from r²SCAN+rVV10, of the guest and of 24 of the sheet's atoms about its way.", "cell": [[14.265, 8.236, 0.0], [-14.265, 8.236, 0.0], [0.0, 0.0, 17.0]], "empty": ["W 3.11 -0.20 0.00", "S 4.69 -0.93 1.57", "S 4.69 -0.93 -1.57", "S -2.88 1.66 1.50", "S -2.88 1.66 -1.50", "W -1.35 2.82 0.00", "S -1.54 4.54 1.58", "S -1.54 4.54 -1.58", "W 1.37 2.82 0.00", "S 2.90 1.68 1.51", "S 2.90 1.68 -1.51", "S 1.55 4.55 1.58", "S 1.55 4.55 -1.58", "W -1.76 -2.60 0.00", "S -0.01 -3.35 1.51", "S -0.01 -3.35 -1.51", "W 1.73 -2.59 0.00", "S 3.15 -3.60 1.57", "S 3.15 -3.60 -1.57", "S -3.16 -3.61 1.58", "S -3.16 -3.61 -1.58", "S -4.70 -0.94 1.58", "S -4.70 -0.94 -1.58", "W -3.11 -0.24 0.00"], "landing_from_above": ["Sn 0.00 0.00 0.00", "W 3.00 -0.10 0.00", "S 4.63 -0.89 1.55", "S 4.63 -0.89 -1.55", "S -3.00 1.73 1.55", "S -3.00 1.73 -1.55", "W -1.42 2.65 0.00", "S -1.54 4.45 1.55", "S -1.54 4.45 -1.55", "W 1.42 2.65 0.00", "S 3.00 1.73 1.55", "S 3.00 1.73 -1.55", "S 1.54 4.45 1.55", "S 1.54 4.45 -1.55", "W -1.59 -2.55 0.00", "S 0.00 -3.46 1.55", "S 0.00 -3.46 -1.55", "W 1.59 -2.55 0.00", "S 3.08 -3.56 1.55", "S 3.08 -3.56 -1.55", "S -3.08 -3.56 1.55", "S -3.08 -3.56 -1.55", "S -4.63 -0.89 1.55", "S -4.63 -0.89 -1.55", "W -3.00 -0.10 0.00"]}, "run_times": ["relaxation with r²SCAN+rVV10 in our DFT code (3 atoms): 5 s on 8 vCPUs (AMD EPYC).", "starting structures, relaxed by the learned potential PET-MAD-S 1.6 (74 atoms): 61 s on 4 vCPUs (AMD EPYC).", "r²SCAN+rVV10 relaxations in our DFT code, with searches for lower electronic states, 21 runs (74 to 75 atoms): 188 to 836 s each on 16 vCPUs (AMD EPYC, Intel Xeon).", "a search for resting places and paths, by the learned potential PET-MAD-S 1.6 (75 atoms): 232 s on 8 vCPUs (AMD EPYC).", "single points in our DFT code, with searches for lower electronic states, by r²SCAN+rVV10, rev-vdW-DF2, RPBE, 3 runs (1 to 75 atoms): 109 to 760 s each on 16 vCPUs (AMD EPYC, Intel Xeon).", "HSE06+rVV10 single point in our DFT code, started from r²SCAN+rVV10's, with searches for lower electronic states (75 atoms): 46 s on one H100.", "HSE06+rVV10 single point in our DFT code, started from r²SCAN+rVV10's, with searches for lower electronic states, 2 runs (1 to 74 atoms): 22 to 67 s each on one H200.", "r²SCAN+rVV10 relaxation of the solid metal in our DFT code (2 atoms): 19 s on 8 vCPUs (AMD EPYC)."]}